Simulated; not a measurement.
{"property": "energy of a planar fault", "host": "Ti", "host_structure": "hcp", "fault": "I2 stacking fault on (0 0 0 1)", "condition": "+2% of biaxial strain", "series": ["The I2 stacking fault on (0 0 0 1) in hcp Ti, by biaxial strain"], "definition": "The energy is the excess over the perfect crystal, for each unit of the fault's area. The strain lies in the fault's plane, and the crystal is free along the normal.", "method": "r²SCAN in our DFT code, with plane waves and PAW, in a periodic cell of 12 atoms with no vacuum, and one fault in its 28 Å. The stacking defines the structure, so none was searched for. The atoms and the cell relaxed along the normal, keeping the threefold symmetry. The plane waves faded out smoothly about a cutoff of 360 eV, with Gaussian smearing of 0.2 eV, and energies are taken to zero width. It was relaxed on 20×20×3 (generalised) k-points, and its energy is on 37×37×4 (generalised). Our DFT code's search for lower electronic states ran on each final structure, and included magnetic ones. PBEsol, RPBE and LDA repeated it as single points on r²SCAN's structures, at 330, 330 and 330 eV. The structures were scaled by 0.989 for PBEsol, 1.011 for RPBE and 0.976 for LDA, which brings the pure host to that functional's own volume. As one of a random few per cent, r²SCAN's single points were repeated in VASP 6.6.1, at 520 eV and from our DFT code's moments, on the coarser mesh and with our DFT code's change to the finer one added. There is no spin–orbit coupling, and no vibration or temperature. Neighbours are listed out to 3.51 Å, or to 1.22 times the nearest one's distance if that is more.", "known_errors": "Against measured intrinsic faults in eight fcc metals, three of them from compilations, the median error was 7% (11 mJ/m²) in r²SCAN, 9% in PBEsol and 21% in RPBE. Other stackings weren't checked, nor any hcp metal but Co. Cells half as long again moved 14 faults' energies by 1.2 mJ/m² (0.5%) on average, and at most by 9 (2.5%). A metal's expansion is an estimate, corrected by the finer mesh's stress and a guessed stiffness, and can differ by 0.05 Å from its relaxed structure's. The effect of strain or of carriers hasn't been checked against measurements.", "fault_energy_mJ_per_m2": {"r2SCAN": 364, "PBEsol": 343, "RPBE": 314, "LDA": 356, "r2SCAN in VASP": 358}, "agreement": "The methods agree on the sign. They span 50, or 14% of their mean size.", "at_the_fault_r2SCAN": {"energy_for_each_cell_of_the_plane_meV": 176.6, "area_of_that_cell_ang2": 7.77, "on_the_coarser_mesh_mJ_per_m2": 364, "expansion_along_the_normal_ang": 0.1, "layers_by_cubic_or_hexagonal_stacking": "hhhhhcchhhhh", "nearest_inequivalent_atoms": [{"element": "Ti", "height_ang": -3.47, "stacking": "hexagonal", "neighbours_ang": "3 Ti at 2.873, 3 Ti at 2.883, 6 Ti at 2.995"}, {"element": "Ti", "height_ang": -1.16, "stacking": "cubic", "neighbours_ang": "3 Ti at 2.883, 3 Ti at 2.898, 6 Ti at 2.995"}]}, "perfect_crystal_r2SCAN": {"space_group": "P6_3/mmc (194)", "unstrained_cell_to_which_the_indices_refer": {"a_ang": 2.936, "b_ang": 2.936, "c_ang": 4.639, "alpha": 90.0, "beta": 90.0, "gamma": 120.0}, "bulk_modulus_at_fixed_shape_and_sites_GPa": 117, "stress_xx_yy_zz_GPa_tension_positive": [4.1, 4.1, 0.0], "atoms": [{"element": "Ti", "neighbours_ang": "6 Ti at 2.865, 6 Ti at 2.995"}]}, "structure_r2SCAN": {"space_group": "R-3m (166)", "cell_ang": [[2.995, 0.0, 0.0], [1.497, 2.593, 0.0], [-1.497, -0.864, 27.513]], "atoms_ang": ["Ti 0.000 0.000 -0.052", "Ti 1.497 0.864 2.232", "Ti 0.000 0.000 4.519", "Ti 1.497 0.864 6.798", "Ti 0.000 0.000 9.093", "Ti 1.497 0.864 11.400", "Ti 2.995 1.729 13.725", "Ti 0.000 0.000 16.032", "Ti 2.995 1.729 18.327", "Ti 0.000 0.000 20.606", "Ti 2.995 1.729 22.893", "Ti 0.000 0.000 25.177"]}, "run_times": ["r²SCAN relaxation of the perfect crystal, in our DFT code (2 atoms): 17 s on 8 vCPUs (AMD EPYC).", "r²SCAN relaxation of a fault, with single points of it and of the perfect crystal, in our DFT code (12 atoms): 170 s on 16 vCPUs (AMD EPYC).", "PBEsol search for the perfect crystal's volume, in our DFT code (2 atoms): 5 s on 8 vCPUs (AMD EPYC).", "PBEsol single points on r²SCAN's structures, in our DFT code (12 atoms): 194 s on 16 vCPUs (Intel Xeon).", "RPBE search for the perfect crystal's volume, in our DFT code (2 atoms): 7 s on 8 vCPUs (AMD EPYC).", "RPBE single points on r²SCAN's structures, in our DFT code (12 atoms): 240 s on 16 vCPUs (Intel Xeon).", "LDA search for the perfect crystal's volume, in our DFT code (2 atoms): 5 s on 8 vCPUs (AMD EPYC).", "LDA single points on r²SCAN's structures, in our DFT code (12 atoms): 310 s on 16 vCPUs (Intel Xeon)."]}